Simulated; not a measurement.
{"formula": "MgZr4", "space_group": "I4/m", "property": "plasma frequency and Fermi velocity", "method": {"name": "r²SCAN", "program": "The DFT code and BoltzTraP2 26.3.1", "known_error": "In our tests on 28 metals, its plasma frequencies missed the measured ones by 13% in the median and were mostly too high, most of all in the magnets Fe and FeSn, at 1.7 and 2.6 times the measured."}, "notes": ["BoltzTraP2 interpolated the bands from 1998 irreducible k-points. The sums over the Fermi surface are at 300 K, without spin–orbit coupling. The plasma frequency is Drude's, unscreened. All electrons are taken to have one mean free path λ, which isn't calculated. Correlations that make electrons heavier are left out.", "These are the figures of the magnetic order that is given, and can change much with that order."], "caution": "The crystal's structure or ground state is in some doubt; see the notes after the results.", "structure": {"cell": {"a": 7.227, "c": 4.385}, "sites": [["Mg", "2a", 0, 0, 0], ["Zr", "8h", 0.1891, 0.3875, 0]], "relaxed_in": "r²SCAN", "starting_structure": "a calculated one from the Alexandria database"}, "values": {"plasma_frequency_eV": 2.92, "rms_fermi_velocity_1e5_m_per_s": 2.78, "resistivity_times_mean_free_path_1e-16_ohm_m2": 17.4, "lowest_plasma_frequency_eV": 2.83, "highest_plasma_frequency_eV": 3.08, "resistivity_times_mean_free_path_along_best_axis_1e-16_ohm_m2": 15.3, "resistivity_times_mean_free_path_along_worst_axis_1e-16_ohm_m2": 18.7, "spin_polarisation_of_current_percent": -1}, "ground_state": {"method": "r²SCAN", "program": "dft", "energy_above_hull_meV_per_atom": 66, "magnetic_order": "ferromagnetic", "kind_of_order_is_decided_in_this_method": false}, "notes_on_the_results": {"notes": ["The plasma frequency is 2.83 eV in the ab plane and 3.08 along c, with a root mean square of 2.92.", "The resistivity times λ is 18.7 × 10⁻¹⁶ Ω m² in the ab plane and 15.3 along c, with a harmonic mean of 17.4.", "The mean plasma frequency is 2.06 eV for the majority spin and 2.07 eV for the minority spin, which add in squares. In these sums the two spins have 0.61 and 0.35 states per eV and atom, with root-mean-square velocities of 2.46 and 3.28 × 10⁵ m/s. With one relaxation time, the current's spin polarisation is 1%, in favour of the minority spin.", "The remaining notes are on the crystal's structure and ground state.", "The magnetic order is undecided, since the lowest states are too close to rank with confidence. DFT often gives a metal weak moments that the real one lacks, so this one's may not be real."]}, "run_times": {"this_property": ["r²SCAN single point with band energies, 8 runs (5 atoms, 768 k-points, spin-polarised): from 12 s (bands at 112 k-points) to 21 s (bands at 999 k-points) on 16 vCPUs (AMD EPYC), summing to 2.2 min.", "BoltzTraP2, band interpolation and Boltzmann transport, 4 runs (5 atoms): from 6 s (11 bands, 112 irreducible k-points) to 23 s (12 bands, 1,998 irreducible k-points) on 4 vCPUs (AMD EPYC), summing to 42 s.", "Together these used 38 vCPU-minutes."]}}